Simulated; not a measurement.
{"formula": "Cu3Sn4", "space_group": "R-3m", "property": "relaxed structure and formation energy", "method": {"name": "r²SCAN", "program": "dft", "known_error": "On alloys and other crystals with few anions or none in our tests, it missed measured formation enthalpies by 0.05 eV per atom and volumes by 1.5% on average. Its competing phases and elements may have used any of our builds. Put on one zero, their energies agreed within 0.13 meV per atom in nine of ten, but about one magnetic run in fifty ended in another state."}, "notes": ["A learned potential took the relaxation's first steps, and DFT finished it. No distortion of lower symmetry was looked for, except any that an order of spins or orbitals brings, so the crystal may be unstable against one.", "The values with spin–orbit coupling rest on a further run, with no atom moved. All the others leave it out.", "The hull is built from a list of measured and predicted phases of these elements, in the same method. Most of those were relaxed by a learned potential and then loosely by DFT, which in a few left the potential's cell as it was.", "In our tests the cohesive energies of 22 transition metals missed by 0.4 eV per atom on average, and a compound carries its elements' errors in proportion.", "The states at the Fermi level are averaged over about 0.1 eV.", "A label such as Cu1 counts that element's sites, in the structure's order.", "The formation energy is relative to fcc Cu and grey Sn.", "r²SCAN puts grey tin, the reference for Sn, about 0.1 eV per atom too far below white tin, the metal (against the real difference in Mehl et al., arXiv:2010.07168). So a metal's formation energy can be about 0.1 eV too high for each Sn atom, as our fit to measured intermetallics also finds, with a wide scatter. That changes its energy above the hull only where elemental Sn is a competing phase."], "values": {"formation_energy_eV_per_atom": 0.057, "energy_above_hull_meV_per_atom": 57, "cohesive_energy_eV_per_atom": 3.47, "band_gap_eV": 0.0, "states_at_fermi_level_per_eV_per_atom": 0.33, "unenhanced_sommerfeld_coefficient_mJ_per_K2_per_mol_of_atoms": 0.79, "density_g_per_cm3": 7.87, "volume_Å3_per_atom": 20.05, "magnetic_order": "none", "formation_energy_with_spin_orbit_eV_per_atom": 0.06, "band_gap_with_spin_orbit_eV": 0.0, "states_at_fermi_level_with_spin_orbit_per_eV_per_atom": 0.33, "dimensions_of_bonding": 3, "is_polar": false, "nearest_neighbours_Å": {"Cu–Cu": 2.5, "Cu–Sn": 2.67}, "neighbours": {"Cu1": "2 Cu at 2.50 Å (180° apart) and 6 Sn at 2.75 Å", "Cu2": "1 Cu at 2.50 Å and 7 Sn (3 at 2.67, 3 at 2.80 and 1 at 2.82 Å)", "Sn1": "4 Cu (3 at 2.67 and 1 at 2.82 Å) and 6 Sn (3 at 3.09 and 3 at 3.37 Å)", "Sn2": "6 Cu (3 at 2.75 and 3 at 2.80 Å) and 6 Sn (3 at 3.37 and 3 at 3.45 Å)"}, "lowest_mixture_of_other_formulas": [{"formula": "Sn", "share_of_atoms": 0.571}, {"formula": "Cu", "share_of_atoms": 0.429}], "energy_above_that_mixture_meV_per_atom": 57}, "structure": {"cell": {"a": 4.292, "c": 26.399}, "sites": [["Cu", "3a", 0, 0, 0], ["Cu", "6c", 0, 0, 0.0946], ["Sn", "6c", 0, 0, 0.2015], ["Sn", "6c", 0, 0, 0.3788]], "relaxed_in": "r²SCAN", "before_relaxation": {"source": "a calculated one from the Alexandria database", "space_group": "C2/m", "cell": {"a": 7.537, "b": 4.339, "c": 9.302, "beta": 106.75}, "sites": [["Cu", "2a", 0, 0, 0], ["Cu", "4i", 0.0939, 0, 0.2842], ["Sn", "4i", 0.2017, 0, 0.6052], ["Sn", "4i", 0.3785, 0, 0.1351]]}}, "notes_on_the_results": {"notes": ["The crystal's relaxation began in space group C2/m with 7 atoms in the primitive cell, and ended within 0.03 Å of the higher symmetry of space group R-3m.", "Another structure of this formula, one from Alexandria in space group C2/m, lies 21 meV per atom above the crystal.", "No lower state came from starting with parallel spins."]}, "run_times": {"relaxation_and_ground_state": ["The learned potential PET-MAD, first guess at the structure, which DFT may not use (7 atoms): 14 s on 4 vCPUs (AMD EPYC).", "r²SCAN single point, 4 runs (7 atoms): from 16 s (240 k-points, light settings) to 28 s (240 k-points, spin-polarised, light settings) on 4 vCPUs (Intel Xeon), summing to 89 s.", "r²SCAN relaxation, 2 runs (7 atoms): 11 s (288 k-points, 7 steps) and 17 s (720 k-points, 6 steps) on 16 vCPUs (AMD EPYC).", "r²SCAN single point with band energies (7 atoms, 324 k-points, bands at 458 k-points): 10 s on 16 vCPUs (AMD EPYC).", "r²SCAN single point with density of states (7 atoms, 144 k-points, 1,152-point k-mesh for the density of states): 8 s on 16 vCPUs (AMD EPYC).", "r²SCAN+SOC single point with density of states (7 atoms, 144 k-points, 1,152-point k-mesh for the density of states): 29 s on 16 vCPUs (AMD EPYC).", "Together these used 27 vCPU-minutes."]}}